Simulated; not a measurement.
{"formula": "RhPd4Al5", "space_group": "P4/mmm", "property": "plasma frequency and Fermi velocity", "method": {"name": "r²SCAN", "program": "The DFT code and BoltzTraP2 26.3.1", "known_error": "In our tests on 28 metals, its plasma frequencies missed the measured ones by 13% in the median and were mostly too high, most of all in the magnets Fe and FeSn, at 1.7 and 2.6 times the measured."}, "notes": ["BoltzTraP2 interpolated the bands from 2384 irreducible k-points. The sums over the Fermi surface are at 300 K, without spin–orbit coupling. The plasma frequency is Drude's, unscreened. All electrons are taken to have one mean free path λ, which isn't calculated. Correlations that make electrons heavier are left out."], "structure": {"cell": {"a": 3.011, "c": 15.451}, "sites": [["Rh", "1a", 0, 0, 0], ["Pd", "2g", 0, 0, 0.1972], ["Pd", "2g", 0, 0, 0.3992], ["Al", "1d", 0.5, 0.5, 0.5], ["Al", "2h", 0.5, 0.5, 0.0964], ["Al", "2h", 0.5, 0.5, 0.2985]], "relaxed_in": "r²SCAN", "starting_structure": "a calculated one from the Alexandria database"}, "values": {"plasma_frequency_eV": 6.55, "rms_fermi_velocity_1e5_m_per_s": 8.32, "resistivity_times_mean_free_path_1e-16_ohm_m2": 10.4, "lowest_plasma_frequency_eV": 6.43, "highest_plasma_frequency_eV": 6.61, "resistivity_times_mean_free_path_along_best_axis_1e-16_ohm_m2": 10.1, "resistivity_times_mean_free_path_along_worst_axis_1e-16_ohm_m2": 11.1}, "ground_state": {"method": "r²SCAN", "program": "dft", "energy_above_hull_meV_per_atom": 38, "magnetic_order": "none"}, "notes_on_the_results": {"notes": ["The plasma frequency is 6.61 eV in the ab plane and 6.43 along c, with a root mean square of 6.55. On their own k-mesh, these sums have 0.33 states per eV and atom at the Fermi level.", "The resistivity times λ is 10.1 × 10⁻¹⁶ Ω m² in the ab plane and 11.1 along c, with a harmonic mean of 10.4."]}, "run_times": {"this_property": ["r²SCAN single point with band energies (10 atoms, 324 k-points, bands at 63 k-points): 17 s on 4 vCPUs (Intel Xeon).", "r²SCAN single point with band energies, 9 runs (10 atoms, 324 k-points): from 8 s (bands at 320 k-points) to 22 s (bands at 1,192 k-points) on 16 vCPUs (AMD EPYC), summing to 1.9 min.", "BoltzTraP2, band interpolation and Boltzmann transport, 5 runs (10 atoms, 7 bands): from 13 s (156 irreducible k-points) to 54 s (2,384 irreducible k-points) on 4 vCPUs (AMD EPYC), summing to 1.9 min.", "Together these used 39 vCPU-minutes."]}}